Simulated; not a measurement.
{"formula": "TiN", "space_group": "Fm-3m", "property": "relaxed structure and ground state", "method": {"name": "optB88-vdW", "program": "VASP 6.6.1", "in_general": "The crystal is relaxed with density functional theory in VASP, a plane-wave PAW code, using optB88-vdW, a nonlocal van der Waals functional, with spin. DFT starts from a learned potential's guess (PET-MAD or PET-OMat) where that lies near the starting structure, and from the starting structure too where the guess goes far. A few collinear magnetic orders are tried wherever a moment survives, and the relaxation keeps the starting symmetry unless such an order lowers it. All this is at 0 K, for perfectly ordered crystals, without zero-point energy, spin–orbit coupling or a Hubbard U. VASP gives the energies, forces and stresses, and our own optimiser moves the atoms and the cell, with the stress corrected for the finite cutoff."}, "values": {"volume_Å3_per_atom": 9.55, "density_g_per_cm3": 5.38, "formation_energy_eV_per_atom": -1.953, "band_gap_eV": 0.0, "magnetic_order": "none"}, "structure": {"cell": {"a": 4.243}, "sites": [["Ti", "4a", 0, 0, 0], ["N", "4b", 0.5, 0.5, 0.5]], "relaxed_in": "optB88-vdW", "starting_structure": "a measured one from the Crystallography Open Database", "before_relaxation": {"space_group": "Fm-3m", "cell": {"a": 4.238}, "sites": [["Ti", "4a", 0, 0, 0], ["N", "4b", 0.5, 0.5, 0.5]]}}, "measured": ["Measured at an unlisted temperature: a = 4.238 Å (Acta Chemica Scandinavica, 1954; COD 1100036). The relaxed volume is 0.3% larger."], "notes_on_the_results": {"notes": ["Relaxed TiN: space group Fm-3m, 2 atoms in the primitive cell, 9.55 Å³ per atom, 5.38 g/cm³", "Neighbours: Ti has 6 N at 2.12 Å and 12 Ti at 3.00 Å [TiN₆ octahedron]. N has 6 Ti at 2.12 Å.", "Formation energy: −1.953 eV per atom, from hcp Ti (space group P6_3/mmc) and N₂ molecules.", "Magnetism: no moments. No lower state came from starting with parallel spins.", "Band gap (optB88-vdW): none, so it is a metal. The density of states at the Fermi level, averaged over about 0.1 eV, is 0.43 per eV per atom."]}, "run_times": {"this_calculation": ["VASP, optB88-vdW single point, 3 runs (2 atoms, light settings): from 10 s (2,000 k-points) to 18 s (6×6×6 k-mesh, spin-polarised) on 16 vCPUs (AMD EPYC), summing to 42 s.", "The learned potential PET-OMat, finite-difference Hessian to precondition DFT's relaxation, 2 runs (2 atoms): 5 to 6 s each on 4 vCPUs (Intel Xeon).", "VASP, optB88-vdW relaxation, 2 runs (2 atoms, 3 steps): 39 s (13×13×13 k-mesh) and 43 s (18×18×18 k-mesh) on 16 vCPUs.", "VASP, optB88-vdW single point with band energies (2 atoms, 13×13×13 k-mesh, bands at 182 k-points): 22 s on 16 vCPUs (AMD EPYC).", "Together these used 40 vCPU-minutes."]}}